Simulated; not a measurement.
{"formula": "Mo2B", "space_group": "I4/mcm", "property": "electric field gradients and quadrupole couplings", "method": {"name": "r²SCAN", "program": "dft", "known_error": "In our tests on 74 crystals, 83 quadrupole couplings of various elements lay typically 10% from the measured ones, and within 25% four times in five, though small ones can be far off."}, "notes": ["The gradients are for atoms at rest. Vzz is the tensor's principal value of largest size. A coupling is the size of eQVzz/h, for the isotope's tabulated quadrupole moment Q (Stone, IAEA, INDC(NDS)-0833, 2021)."], "caution": "Some of these results are doubtful; see the notes after them.", "values": {"sites": {"Mo": {"Vzz_1e21_V_per_m2": 2.62, "asymmetry": 0.77, "isotope": "95Mo", "quadrupole_coupling_size_MHz": 1.4, "highest_NQR_line_MHz": 0.383}, "B": {"Vzz_1e21_V_per_m2": 1.2, "asymmetry": 0.0, "Vzz_axis": "along c (towards a neighbouring B)", "isotope": "11B", "quadrupole_coupling_size_MHz": 1.18, "highest_NQR_line_MHz": 0.59}}}, "structure": {"cell": {"a": 5.539, "c": 4.748}, "sites": [["Mo", "8h", 0.1695, 0.6695, 0], ["B", "4a", 0, 0, 0.25]], "relaxed_in": "r²SCAN", "starting_structure": "a measured one from the Crystallography Open Database"}, "ground_state": {"method": "r²SCAN", "program": "dft", "energy_above_hull_meV_per_atom": 24, "magnetic_order": "none"}, "notes_on_the_results": {"notes": ["By Löwdin's projections, B's p orbital along the axis of Vzz holds 0.72 electrons, and the two across it 0.95 each on average. These counts move charge from anions to cations, so they compare only between sites with like neighbours, and to about 0.03 electron. They can explain a change of tens of percent in a gradient, but no smaller one.", "At Mo, a coarser mesh of k-points may change the gradient by up to a quarter, or by 0.04 × 10²¹ V/m² where it is small.", "The remaining notes are on the crystal's structure and ground state.", "Learned potentials relaxed some other structures of this formula and put them higher, and DFT didn't calculate them, so one may still be lower."]}, "run_times": {"this_property": ["r²SCAN single point with electric field gradients (6 atoms, 5,324 k-points): 9 s on 16 vCPUs (Intel Xeon).", "r²SCAN single point with electric field gradients (6 atoms, 14×14×14 k-mesh): 11 s on 4 vCPUs (AMD EPYC).", "r²SCAN single point (6 atoms, 11×11×11 k-mesh): 6 s on 4 vCPUs (AMD EPYC).", "Together these used 3.5 vCPU-minutes."]}}